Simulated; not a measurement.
{"formula": "K2SnI2Cl2", "space_group": "C2/m", "property": "band gap", "method": {"name": "HSE06, without phonons or spin–orbit coupling, but for the values that name the coupling", "program": "dft", "known_error": "In our tests on 31 oxides and halides of Zn, Cd, Ga, In, Ge, Sn or Sb, HSE06's gap was nearly always narrower than the measured one, by 0.55 eV on average."}, "notes": ["HSE06's band edges were sought on its k-mesh, at points where the ground state's bands lie at or near their edges, and where its own levels pointed to a narrower gap. So a place that symmetry doesn't fix is usually taken from those bands, and is only rough.", "The change that spin–orbit coupling makes to the gap is from HSE06 made self-consistent with it.", "If this is a halide perovskite, its gap with the coupling is far too narrow: in our tests by 0.5 eV with germanium, and in static cubic cells by 1.1 to 2.1 with tin and 1.5 with lead.", "Coordinates of k are in the reciprocal axes of the conventional cell."], "values": {"band_gap_eV": 2.92, "gap_type": "indirect", "valence_top_at": "near k = (0.97, 0.13, −0.52)", "conduction_bottom_at": "zone-boundary point k = (0, 0, 0.5)", "least_direct_gap_eV": 3.08, "least_direct_gap_at": "zone-boundary point k = (1, 0, −0.5)", "band_gap_with_spin_orbit_eV": 2.82, "least_direct_gap_with_spin_orbit_eV": 2.96}, "structure": {"cell": {"a": 15.892, "b": 4.513, "c": 8.426, "beta": 120.88}, "sites": [["K", "4i", 0.1596, 0, 0.6033], ["Sn", "2a", 0, 0, 0], ["I", "4i", 0.4623, 0, 0.229], ["Cl", "4i", 0.1951, 0, 0.2734]], "relaxed_in": "r²SCAN+rVV10", "starting_structure": "a calculated one from the Alexandria database"}, "ground_state": {"method": "r²SCAN+rVV10", "program": "dft", "energy_above_hull_meV_per_atom": 45, "band_gap_eV": 2.52, "band_gap_with_spin_orbit_eV": 2.43, "magnetic_order": "none"}, "run_times": {"this_property": ["HSE06 single point with band energies, 2 runs (7 atoms): 8 s (45 k-points, bands at 6 k-points) and 8 s (16 k-points, bands at 3 k-points) on 16 vCPUs.", "HSE06+SOC single point with band energies (7 atoms, 16 k-points, bands at 3 k-points): 39 s on 16 vCPUs (Intel Xeon).", "Together these used 15 vCPU-minutes."]}}